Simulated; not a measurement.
{"formula": "Rb2K4Au2O", "space_group": "I4/mmm", "property": "relaxed structure and formation energy", "method": {"name": "r²SCAN", "program": "our DFT code", "known_error": "On alloys and other crystals with few anions or none in our tests, it missed measured formation enthalpies by 0.05 eV per atom and volumes by 1.5% on average. Its competing phases and elements may have used any of our builds. Put on one zero, their energies agreed within 0.13 meV per atom in nine of ten, but about one magnetic run in fifty ended in another state."}, "notes": ["A learned potential took the relaxation's first steps, and DFT finished it. No distortion of lower symmetry was looked for, except any that an order of spins or orbitals brings, so the crystal may be unstable against one.", "The values with spin–orbit coupling rest on a further run, with no atom moved and the spins started along c. All the others leave it out. In our tests on six compounds, our DFT code and VASP differed by 0.01 eV per atom on average in the coupling's effect on the formation energy.", "The hull is built from a list of measured and predicted phases of these elements, in the same method. Most of those were relaxed by a learned potential and then loosely by DFT, which in a few left the potential's cell as it was.", "In our tests the cohesive energies of 22 transition metals missed by 0.4 eV per atom on average, and a compound carries its elements' errors in proportion.", "The states at the Fermi level are averaged over about 0.1 eV.", "The formation energy is relative to bcc Rb, bcc K, fcc Au and O₂ molecules.", "Our list of phases has no other structure of this formula, so none was compared."], "caution": "Some of these results are doubtful; see the notes after them.", "values": {"formation_energy_eV_per_atom": -0.494, "energy_above_hull_meV_per_atom": 53, "cohesive_energy_eV_per_atom": 2.11, "band_gap_eV": 0.0, "states_at_fermi_level_per_eV_per_atom": 0.45, "unenhanced_sommerfeld_coefficient_mJ_per_K2_per_mol_of_atoms": 1.06, "density_g_per_cm3": 3.73, "volume_Å3_per_atom": 36.48, "magnetic_order": "ferromagnetic", "kind_of_order_is_decided_in_this_method": false, "net_moment_μB_per_formula_unit": 0.52, "formation_energy_with_spin_orbit_eV_per_atom": -0.474, "band_gap_with_spin_orbit_eV": 0.0, "states_at_fermi_level_with_spin_orbit_per_eV_per_atom": 0.49, "dimensions_of_bonding": 3, "is_polar": false, "nearest_neighbours_Å": {"K–O": 2.53, "Rb–O": 2.68, "Rb–Au": 3.82}, "neighbours": {"Rb": "1 O at 2.68 Å, 4 K at 3.68 Å and 4 Au at 3.82 Å", "K": "1 O at 2.53 Å, 2 K at 3.57 Å, 2 Rb at 3.68 Å and 4 Au at 3.90 Å", "Au": "4 Rb at 3.82 Å and 8 K at 3.90 Å [cuboctahedron]", "O": "4 K at 2.53 Å and 2 Rb at 2.68 Å [OK₄Rb₂ octahedron]"}, "lowest_mixture_of_other_formulas": [{"formula": "Rb2K3Au4", "space_group": "P2_1/c", "share_of_atoms": 0.364, "formation_energy_eV_per_atom": -0.315, "structure_is_from": "Alexandria"}, {"formula": "K2O", "space_group": "Fm-3m", "share_of_atoms": 0.333, "formation_energy_eV_per_atom": -1.167, "structure_is_from": "the Materials Project"}, {"formula": "K5Au3", "space_group": "P4/ncc", "share_of_atoms": 0.162, "formation_energy_eV_per_atom": -0.272, "structure_is_from": "Alexandria"}, {"formula": "Rb", "share_of_atoms": 0.141}], "energy_above_that_mixture_meV_per_atom": 53}, "structure": {"cell": {"a": 7.641, "c": 11.245}, "sites": [["Rb", "4e", 0, 0, 0.2379], ["K", "8h", 0.2338, 0.2338, 0], ["Au", "4d", 0, 0.5, 0.25], ["O", "2a", 0, 0, 0]], "relaxed_in": "r²SCAN", "before_relaxation": {"source": "a calculated one from the Alexandria database", "space_group": "I4/mmm", "cell": {"a": 7.799, "c": 11.386}, "sites": [["Rb", "4e", 0, 0, 0.2383], ["K", "8h", 0.2327, 0.2327, 0], ["Au", "4d", 0, 0.5, 0.25], ["O", "2a", 0, 0, 0]]}}, "notes_on_the_results": {"notes": ["The magnetic order is undecided, since no order with opposed spins was tried. DFT often gives a metal weak moments that the real one lacks, so this one's may not be real."]}, "run_times": {"relaxation_and_ground_state": ["The learned potential PET-MAD, first guess at the structure, which DFT may not use (9 atoms): 10 s on 4 vCPUs (Intel Xeon).", "Our DFT code, r²SCAN single point, 4 runs (9 atoms): from 10 s (5×5×5 k-mesh, spin-polarised, light settings) to 20 s (3×3×3 k-mesh, spin-polarised) on 4 vCPUs, summing to 60 s.", "Our DFT code, r²SCAN relaxation, 4 runs (9 atoms): from 7 s (5×5×5 k-mesh, 6 steps) to 30 s (7×7×7 k-mesh, spin-polarised, 2 steps) on 16 vCPUs, summing to 79 s.", "Our DFT code, r²SCAN single point with band energies (9 atoms, 7×7×7 k-mesh, bands at 66 k-points, spin-polarised): 21 s on 16 vCPUs (Intel Xeon).", "Our DFT code, r²SCAN single point with density of states (9 atoms, 75 k-points, 600-point k-mesh for the density of states, spin-polarised): 21 s on 16 vCPUs (Intel Xeon).", "Our DFT code, r²SCAN+SOC single point with density of states (9 atoms, 75 k-points, 600-point k-mesh for the density of states): 34 s on 16 vCPUs (Intel Xeon).", "Together these used 46 vCPU-minutes."]}}